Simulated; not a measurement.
{"formula": "Ca2Mg5Si8O22(OH)2", "space_group": "C2/m", "property": "relaxed structure and ground state", "method": {"name": "PBE+D3", "program": "dft", "in_general": "The crystal is relaxed with density functional theory in a plane-wave PAW code, using PBE+D3, with spin. That is PBE, a GGA functional, with the D3(BJ) correction for dispersion forces. DFT starts from a learned potential's guess (PET-MAD or PET-OMat) where that lies near the starting structure, and from the starting structure too where the guess goes far. A few collinear magnetic orders are tried wherever a moment survives, and the relaxation keeps the starting symmetry unless such an order lowers it. All this is at 0 K, for perfectly ordered crystals, without zero-point energy, spin–orbit coupling or a Hubbard U."}, "values": {"volume_Å3_per_atom": 11.13, "density_g_per_cm3": 2.96, "formation_energy_eV_per_atom": -2.81, "band_gap_eV": 5.02, "least_direct_gap_eV": 5.03, "magnetic_order": "none"}, "structure": {"cell": {"a": 9.86, "b": 18.086, "c": 5.294, "beta": 104.83}, "sites": [["Ca", "4g", 0, 0.2778, 0], ["Mg", "2c", 0, 0, 0.5], ["Mg", "4g", 0, 0.0875, 0], ["Mg", "4h", 0, 0.1764, 0.5], ["H", "4i", 0.2121, 0, 0.2679], ["Si", "8j", 0.2114, 0.3285, 0.6952], ["Si", "8j", 0.219, 0.4159, 0.2025], ["O", "4i", 0.1107, 0, 0.2161], ["O", "4i", 0.3399, 0, 0.7861], ["O", "8j", 0.1116, 0.086, 0.7176], ["O", "8j", 0.1181, 0.1715, 0.2242], ["O", "8j", 0.1345, 0.2514, 0.7112], ["O", "8j", 0.1517, 0.364, 0.3958], ["O", "8j", 0.1546, 0.3829, 0.9061]], "relaxed_in": "PBE+D3", "starting_structure": "a measured one from the Crystallography Open Database", "before_relaxation": {"space_group": "C2/m", "cell": {"a": 9.836, "b": 18.045, "c": 5.275, "beta": 104.75}, "sites": [["Ca", "4g", 0, 0.278, 0], ["Mg", "2c", 0, 0, 0.5], ["Mg", "4g", 0, 0.0878, 0], ["Mg", "4h", 0, 0.1765, 0.5], ["H", "4i", 0.196, 0, 0.264], ["Si", "8j", 0.2116, 0.3289, 0.6953], ["Si", "8j", 0.2194, 0.4161, 0.2028], ["O", "4i", 0.1085, 0, 0.2155], ["O", "4i", 0.3377, 0, 0.7928], ["O", "8j", 0.1119, 0.0857, 0.718], ["O", "8j", 0.1187, 0.1709, 0.2244], ["O", "8j", 0.1351, 0.2519, 0.7069], ["O", "8j", 0.1534, 0.3656, 0.3995], ["O", "8j", 0.156, 0.3812, 0.9109]]}}, "measured": ["Measured at an unlisted temperature: a = 9.836 Å, b = 18.045 Å, c = 5.275 Å and β = 104.75° (Merli et al., American Mineralogist 85, 532, 2000; COD 9002334). The relaxed volume is 0.8% larger. In the measured cell, the relaxed fractional coordinates put every atom but H within 0.05 Å of its measured place, and every H within 0.16 Å. A measured place of H is often rough, above all where it was found with X-rays, which hardly see H and put it too near the atom that it is bonded to."], "notes_on_the_results": {"notes": ["Relaxed Ca₂Mg₅Si₈O₂₂(OH)₂: space group C2/m, 41 atoms in the primitive cell, 11.13 Å³ per atom, 2.96 g/cm³", "Neighbours: Ca has 8 O at 2.32 to 2.73 Å. Mg1, Mg2 and Mg3 have 6 O at 2.02 to 2.14 Å [MgO₆ octahedron, angles 80 to 97°]. H has 1 O at 0.97 Å, and faces 1 O at 2.71 Å (O–H···O 118°). Si1 and Si2 have 4 O at 1.60 to 1.69 Å [SiO₄ tetrahedron, angles 103 to 117°]. O1 has 1 H at 0.97 Å and 3 Mg (1 at 2.07 and 2 at 2.09 Å). O2 has 2 Si at 1.63 Å (137° apart). O3 has 1 Si at 1.61 Å and 3 Mg (1 at 2.07, 1 at 2.08 and 1 at 2.14 Å). O4 has 1 Si at 1.63 Å, 2 Mg at 2.09 Å and 1 Ca at 2.40 Å. O5 has 1 Si at 1.60 Å, 1 Mg at 2.02 Å and 1 Ca at 2.32 Å. O6 and O7 have 2 Si at 1.65 to 1.69 Å (135 to 137° apart) and 1 Ca at 2.56 to 2.73 Å. The shortest Si–Si distance is 3.04 Å, Mg–Mg 3.08 Å, Ca–Si 3.08 Å, Mg–Si 3.20 Å and Ca–Mg 3.22 Å.", "Formation energy: −2.810 eV per atom, from fcc Ca (space group Fm-3m), hcp Mg (space group P6_3/mmc), H₂ molecules, Si (space group Fd-3m) and O₂ molecules.", "Magnetism: no moments survive from a start with parallel spins.", "Band gap (PBE+D3): 5.02 eV, indirect, from the zone-boundary point k = (0, 1, 0) to Γ. The least direct gap is 5.03 eV, at Γ. Here k is in the reciprocal axes of the conventional cell."]}, "run_times": {"this_calculation": ["The learned potential PET-MAD, first guess at the structure, which DFT may not use (41 atoms): 13 s on 4 vCPUs (AMD EPYC).", "PBE+D3 single point, 2 runs (41 atoms): 9 s (24 k-points, spin-polarised) and 18 s (105 k-points) on 16 vCPUs (Intel Xeon).", "PBE+D3 relaxation (41 atoms, 24 k-points, 6 steps): 10 s on 16 vCPUs (Intel Xeon).", "PBE+D3 single point with band energies, 2 runs (41 atoms, 24 k-points): 7 s (bands at 19 k-points) and 16 s (bands at 81 k-points) on 16 vCPUs (AMD EPYC).", "s-dftd3, D3 dispersion energies at several volumes (41 atoms): 1 s on 4 vCPUs (AMD EPYC).", "Together these used 17 vCPU-minutes."]}}